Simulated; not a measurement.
{"formula": "SrSbSe3", "space_group": "P2_12_12_1", "property": "refractive index and optical absorption", "method": {"name": "r²SCAN+rVV10 by independent particles, moved to HSE06's gap, without excitons, local fields, phonons or spin–orbit coupling", "program": "dft", "known_error": "In our tests on 54 crystals with direct gaps over 1.2 eV, it missed the refractive index measured below the gap by 3% on average, while Abbe numbers were about a quarter too high, and absorption near the edge was often only half the measured."}, "notes": ["Local fields, which are strong in a molecule or a molecular ion, would lower the index most along its bonds, and can halve the birefringence. If p, d or f levels of Sb form a band edge, spin–orbit coupling mixes them, which can brighten a weak or forbidden transition, though not one that parity forbids, and can shrink the spread between polarisations.", "The remaining notes are on the crystal's structure and ground state.", "Without spin–orbit coupling, a narrow gap in r²SCAN+rVV10 of a compound of Sb, Te, Hg or Tl can be too wide as well as too narrow."], "values": {"refractive_index_at_long_wavelengths": 3.47, "electronic_permittivity": 12.0, "refractive_index_at_589_nm": 4.47, "refractive_index_at_589_nm_by_polarisation": {"along a": 4.45, "along b": 3.31, "along c": 5.44}, "birefringence_at_long_wavelengths": 0.862, "birefringence_at_589_nm": 2.124, "abbe_number": null, "onset_of_direct_absorption_at_1_per_μm_eV": 1.2, "onset_above_band_gap_eV": 0.29, "onset_of_direct_absorption_at_10_per_μm_eV": 1.6, "direct_absorption_at_589_nm_per_μm": 23, "efficiency_of_an_ideal_solar_cell_0.5_μm_thick_by_direct_absorption_percent": 23.6}, "structure": {"cell": {"a": 4.241, "b": 15.52, "c": 33.382}, "sites": [["Sr", "4a", 0.2013, 0.0393, 0.0785], ["Sr", "4a", 0.2349, 0.1128, 0.9537], ["Sr", "4a", 0.2386, 0.9759, 0.2087], ["Sr", "4a", 0.2534, 0.8229, 0.3262], ["Sb", "4a", 0.2328, 0.3095, 0.388], ["Sb", "4a", 0.2308, 0.3725, 0.5115], ["Sb", "4a", 0.2413, 0.218, 0.274], ["Sb", "4a", 0.247, 0.4381, 0.6354], ["Se", "4a", 0.1138, 0.3005, 0.9066], ["Se", "4a", 0.1741, 0.6483, 0.2745], ["Se", "4a", 0.192, 0.7696, 0.1693], ["Se", "4a", 0.1915, 0.8383, 0.0537], ["Se", "4a", 0.2377, 0.7695, 0.5367], ["Se", "4a", 0.2207, 0.4691, 0.9897], ["Se", "4a", 0.213, 0.8982, 0.9341], ["Se", "4a", 0.2205, 0.5332, 0.8619], ["Se", "4a", 0.235, 0.4029, 0.1144], ["Se", "4a", 0.2305, 0.9648, 0.814], ["Se", "4a", 0.2478, 0.8263, 0.6502], ["Se", "4a", 0.2524, 0.3731, 0.2397]], "relaxed_in": "r²SCAN+rVV10", "starting_structure": "a calculated one from the Materials Project"}, "ground_state": {"method": "r²SCAN+rVV10", "program": "dft", "energy_above_hull_meV_per_atom": 0, "magnetic_order": "none"}, "notes_on_the_results": {"notes": ["Every transition is moved up by 0.28 eV, which makes the least direct gap 1.02 eV, as in HSE06. The band gap in HSE06 is 0.91 eV, and without phonons nothing is absorbed between the two.", "The transition across r²SCAN+rVV10's least direct gap, at Γ, is weak: its Kane energy 2|p|²/m is 0.43 eV, as a mean over polarisations (0.00 along a, 0.00 along b and 1.3 along c). The first transition at that point whose mean Kane energy is 1 eV or more lies 0.81 eV higher.", "Some polarisation reaches 1 per μm at 1.04 eV, and at 1.41 eV all of them do, a spread of 0.38 eV. By axis, it is first reached at 1.41 eV along a, 1.41 eV along b and 1.04 eV along c. In between, the strongest absorption falls back to 1.9 per μm, at 1.20 eV.", "Up to 8 eV, the mean ε₂, smoothed by 0.1 eV, has peaks of 17 at 2.3 eV and 7.5 at 6.5 eV.", "Light of 589 nm lies above the direct gap, so the index there is the real part of a complex one, which we haven't tested and which can change fast with the wavelength. The mean index doesn't rise from 656 nm to 486, where it is 4.22 and 3.22, so it has no Abbe number.", "Sunlight (AM1.5G) offers 52.1 mA/cm² above the band gap of 0.91 eV, of which a film 500 nm thick on a mirror, with no reflection at its front, absorbs 41.6 by direct transitions. With only the radiative loss of a perfect absorber with that gap, a film's efficiency would be 23.6%.", "The onsets share the error of HSE06's gap. In our tests on 27 semiconductors to which it gave under 1 eV, HSE06 missed the measured gap by 0.2 eV on average."]}, "run_times": {"this_property": ["HSE06 single point with band energies (80 atoms, 4 k-points, bands at 2 k-points): 5.8 min on 32 vCPUs (Intel Xeon).", "r²SCAN+rVV10 single point with independent-particle optics (80 atoms, 20 k-points, 10-point k-mesh for the optics, 1,052 bands, k·p interpolation between the k-points): 21 min on 16 vCPUs (Intel Xeon).", "r²SCAN+rVV10 single point with independent-particle optics (80 atoms, 20 k-points, 1 k-point for the optics, 200 empty bands): 22 min on 16 vCPUs (Intel Xeon).", "Together these used 15 vCPU-hours."]}}